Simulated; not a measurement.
{"formula": "CaAl2Se4", "space_group": "I422", "property": "refractive index and optical absorption", "method": {"name": "r²SCAN+rVV10 by independent particles, moved to HSE06's gap, without excitons, local fields, phonons or spin–orbit coupling", "program": "dft", "known_error": "In our tests on 54 crystals with direct gaps over 1.2 eV, it missed the refractive index measured below the gap by 3% on average, while Abbe numbers were about a quarter too high, and absorption near the edge was often only half the measured."}, "notes": ["The onsets share the error of HSE06's gap. In our tests on 150 semiconductors to which it gave 1 to 4 eV, HSE06 missed the measured gap by 0.3 eV on average, and was up to about 1 eV too narrow in ionic ones.", "Coordinates of k are in the reciprocal axes of the conventional cell.", "The remaining notes are on the crystal's structure and ground state.", "The gap in r²SCAN+rVV10 is typically 20 to 30% too narrow, by our tests."], "caution": "The crystal's structure or ground state is in some doubt; see the notes after the results.", "structure": {"cell": {"a": 7.521, "c": 6.156}, "sites": [["Ca", "2a", 0, 0, 0], ["Al", "4c", 0, 0.5, 0], ["Se", "8j", 0.1723, 0.6723, 0.25]], "relaxed_in": "r²SCAN+rVV10", "starting_structure": "a calculated one from the Alexandria database"}, "values": {"refractive_index_at_long_wavelengths": 2.37, "electronic_permittivity": 5.62, "refractive_index_at_589_nm": 2.49, "refractive_index_at_589_nm_by_polarisation": {"across c": 2.45, "along c": 2.57}, "birefringence_at_long_wavelengths": 0.108, "birefringence_at_589_nm": 0.127, "abbe_number": 16, "onset_of_direct_absorption_at_1_per_μm_eV": 3.95, "onset_above_band_gap_eV": 0.21, "onset_of_direct_absorption_at_10_per_μm_eV": 4.35, "direct_absorption_at_589_nm_per_μm": 0, "efficiency_of_an_ideal_solar_cell_0.5_μm_thick_by_direct_absorption_percent": 0.1}, "ground_state": {"method": "r²SCAN+rVV10", "program": "dft", "energy_above_hull_meV_per_atom": 29, "magnetic_order": "none"}, "notes_on_the_results": {"notes": ["Every transition is moved up by 0.35 eV, which makes the least direct gap 3.86 eV, as in HSE06. The band gap in HSE06 is 3.74 eV, and without phonons nothing is absorbed between the two.", "The transition across r²SCAN+rVV10's least direct gap, at a point near k = (0, 0, 0.58), is weak: its Kane energy 2|p|²/m is 0.05 eV, as a mean over polarisations (0.00 across c and 0.14 along c). The first transition at that point whose mean Kane energy is 1 eV or more lies 0.94 eV higher.", "The polarisations' onsets lie close together: their spread, from where one reaches 1 per μm to where all do, is 0.06 eV.", "Up to 11 eV, the mean ε₂, smoothed by 0.1 eV, has a peak of 14 at 5.8 eV.", "The remaining notes are on the crystal's structure and ground state.", "The crystal lies 29 meV per atom above another structure of this formula, one from OQMD in space group Fddd."]}, "run_times": {"this_property": ["HSE06 single point with band energies (7 atoms, 3×3×3 k-mesh, bands at 9 k-points): 11 s on 16 vCPUs (AMD EPYC).", "r²SCAN+rVV10 single point with independent-particle optics (7 atoms, 5×5×5 k-mesh, 78 bands, k·p interpolation between the k-points): 33 s on 4 vCPUs (AMD EPYC).", "r²SCAN+rVV10 single point with independent-particle optics (7 atoms, 5×5×5 k-mesh, 1 k-point for the optics, 22 empty bands): 25 s on 4 vCPUs (AMD EPYC).", "Together these used 6.8 vCPU-minutes."]}}